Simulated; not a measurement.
{"formula": "Mg3In2Sn2", "space_group": "C2/m", "property": "optical response and colour of a metal", "method": {"name": "r²SCAN", "program": "dft", "known_error": "In our tests on 21 metals, its reflectance near 633 nm missed the measured one by 4 percentage points in the median, but by 19 to 28 in copper, TiN and AuAl₂, and in an earlier test by 38 in VN."}, "notes": ["The spectrum is that of independent particles, without local fields or spin–orbit coupling. The free electrons' damping isn't calculated, but taken as 0.1 eV. The transitions between bands are smeared by 0.1 eV, and their lifetimes, which would smooth peaks and dips, are left out.", "A reflectance is a flat surface's at normal incidence, and the colour is that of its mirror reflection in daylight. They and ε are means over polarisations. The film is free-standing and has that mean ε, and the sunlight is AM1.5G. The sphere is far smaller than the wavelength, and a value for a range is a mean over photon energy.", "The lowest plasmon is taken as the first energy at which ε₁ rises through zero with an ε₂ under 2, or under 5 if that zero is sharp. The strongest peak of energy loss can lie far higher. Over 8 eV ε₁ often grazes zero, so the plasmon can be many eV wide, and another zero could have counted. Its energy hasn't been tested against measurement.", "The remaining notes are on the crystal's structure and ground state.", "r²SCAN puts grey tin, the reference for Sn, about 0.1 eV per atom too far below white tin, the metal (against the real difference in Mehl et al., arXiv:2010.07168). So a metal's formation energy can be about 0.1 eV too high for each Sn atom, as our fit to measured intermetallics also finds, with a wide scatter. That changes its energy above the hull only where elemental Sn is a competing phase."], "structure": {"cell": {"a": 15.374, "b": 4.456, "c": 5.258, "beta": 96.32}, "sites": [["Mg", "2a", 0, 0, 0], ["Mg", "4i", 0.2674, 0, 0.2572], ["In", "4i", 0.0993, 0, 0.5451], ["Sn", "4i", 0.3692, 0, 0.814]], "relaxed_in": "r²SCAN", "starting_structure": "a calculated one from the Alexandria database"}, "values": {"unscreened_plasma_energy_of_free_electrons_eV": 5.03, "least_unscreened_plasma_energy_over_polarisations_eV": 4.28, "polarisation_of_plasmon_and_onset": "in the direction in which the crystal conducts best", "lowest_plasmon_eV": 12.16, "interband_onset_eV": null, "reflectance_percent": {"450 nm": 68, "550 nm": 65, "633 nm": 65, "650 nm": 64}, "permittivity_at_633_nm": {"ε1": -4.2, "ε2": 39}, "interband_ε2": {"0.5 eV": 38, "0.75 eV": 27, "1 eV": 28, "1.25 eV": 33, "1.5 eV": 32, "2 eV": 38, "3 eV": 19, "5 eV": 2.9}, "plasmonic_quality_−ε1/ε2_at_633_nm": 0.11, "colour_CIELAB": {"L*": 85, "a*": 1, "b*": -2, "C*": 2}, "sunlight_absorbed_by_an_opaque_piece_percent": 35, "daylight_through_a_10_nm_film_percent": 12, "width_of_hyperbolic_range_eV": 0.0, "absorption_of_a_small_sphere_in_water_um2_per_um3": {"400 to 700 nm": 9.1, "700 to 1350 nm": 3.9}, "mean_interband_ε2_from_800_to_2500_nm": 31}, "ground_state": {"method": "r²SCAN", "program": "dft", "energy_above_hull_meV_per_atom": 87, "magnetic_order": "none"}, "notes_on_the_results": {"notes": ["The free electrons' plasma energy is 5.03 eV (5.5 at 3° from a, 5.2 along b and 4.3 nearly perpendicular to the ab plane). The plasmon is given for light polarised in the direction in which the crystal conducts best. With the transitions between bands, the lowest plasmon lies at 12.16 eV, where that polarisation's ε₁ rises through zero and ε₂, with the free electrons' part, is 0.16.", "Up to 8 eV, the mean ε₂ of the transitions between bands has local peaks of 38 at 0.5 eV and 40 at 1.9 eV. For light polarised in the direction in which the crystal conducts best, the ε₂ of the transitions between bands is already over 1 at 0.3 eV, the lowest energy that is looked at, so no onset is given. A clear window, in which it stays under 1 just above the plasmon, is looked for only where the plasmon lies under 5 eV.", "At 633 nm, depending on the polarisation, the reflectance runs from 62 to 70%, a contrast of 8 points.", "The absorption of a small sphere of it in water has no strong, clear peak between 0.5 and 5 eV, but rises to 97 μm² per μm³ by 5 eV. The sphere's plasmon needs ε₁ near −3.5 and a small ε₂.", "From 0.70 eV to 1.91 eV, ε₁ is negative for one polarisation and positive for another. But to count as hyperbolic it has to be larger in size than ε₂ in both, and no such range is 0.05 eV wide. Within that stretch it comes nearest at 0.90 eV, where ε is −23 + 32i perpendicular to the bc plane and 19 + 27i along c."]}, "run_times": {"this_property": ["r²SCAN single point with independent-particle optics (7 atoms, 360 k-points, 180-point k-mesh for the optics, 93 bands, k·p interpolation between the k-points): 1.9 min on 4 vCPUs (AMD EPYC)."]}}